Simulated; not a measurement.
{"formula": "Mn8Ru", "space_group": "I4/mmm", "property": "Bader charges", "method": {"name": "r²SCAN, with Bader's analysis of the density", "program": "our DFT code", "known_error": "In our tests on over 100 crystals, our DFT code's and VASP's mean charges of an element differed by 0.01 e in the median, and by about 0.3 e at most, in perchlorates, where our DFT code's match a calculation with all the electrons."}, "notes": ["Sites are numbered by element in the order of the structure's list, and are given only where an element's atoms differ by 0.05 e or more.", "A Bader charge is not an oxidation state: in a salt it's usually smaller, and in an alloy it also counts how the atoms share the space.", "Our own script averages the atoms' charges, and gives any maximum of the density on a bond between two like atoms of a non-metal or metalloid to those atoms.", "Electrons between the atoms, as in an electride, count as an atom's unless the density has a maximum there.", "The remaining notes are on the crystal's structure and ground state.", "r²SCAN can give a metal moments that are too large, or that the real one lacks, and can choose the wrong order.", "r²SCAN's large moments on Mn made several metals' volumes over 5% too large in our tests."], "structure": {"cell": {"a": 8.001, "c": 3.906}, "sites": [["Mn", "8h", 0.3348, 0.3348, 0], ["Mn", "8i", 0.33, 0, 0], ["Ru", "2a", 0, 0, 0]], "relaxed_in": "r²SCAN", "starting_structure": "a calculated one from the Alexandria database"}, "values": {"mean_charges_e": {"Mn": 0.13, "Ru": -1.04}, "charges_of_unlike_sites_e": {"Mn1": 0.17, "Mn2": 0.09}, "mean_basin_volumes_Å3": {"Mn": 13.3, "Ru": 18.5}}, "ground_state": {"method": "r²SCAN", "program": "our DFT code", "energy_above_hull_meV_per_atom": 7, "magnetic_order": "ferrimagnetic"}, "notes_on_the_results": {"notes": ["The remaining notes are on the crystal's structure and ground state.", "Its opposed Mn moments are equal, as in an antiferromagnet, and it counts as ferrimagnetic only because no symmetry relates their sites."]}, "run_times": {"this_property": ["Our DFT code, r²SCAN single point with Bader charges (9 atoms, 648 k-points, spin-polarised): 67 s on 4 vCPUs (AMD EPYC)."]}}